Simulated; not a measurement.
{"formula": "SmCoAsO", "space_group": "P4/nmm", "property": "Bader charges", "method": {"name": "r²SCAN, with Bader's analysis of the density", "program": "our DFT code", "known_error": "In our tests on ten compounds of lanthanides with 4f in the core, our DFT code's charge on the lanthanide was 0.03 to 0.08 e higher than VASP's, and no other element's differed by more."}, "notes": ["A Bader charge is not an oxidation state: in a salt it's usually smaller, and in an alloy it also counts how the atoms share the space.", "Our own script averages the atoms' charges, and gives any maximum of the density on a bond between two like atoms of a non-metal or metalloid to those atoms.", "Electrons between the atoms, as in an electride, count as an atom's unless the density has a maximum there.", "The remaining notes are on the crystal's structure and ground state.", "Sm is calculated as trivalent, with its 4f electrons held in the core, so their moment and levels are left out. Its PAW file is pslibrary's, regenerated with an added f projector that was set by agreement with VASP.", "r²SCAN can give a metal moments that are too large, or that the real one lacks, and can choose the wrong order."], "caution": "The crystal's structure or ground state is in some doubt; see the notes after the results.", "values": {"mean_charges_e": {"Sm": 2.05, "Co": 0.05, "As": -0.73, "O": -1.38}, "mean_basin_volumes_Å3": {"Sm": 16.2, "Co": 13.0, "As": 22.2, "O": 12.7}}, "structure": {"origin_choice": 2, "cell": {"a": 3.961, "c": 8.166}, "sites": [["Sm", "2c", 0.25, 0.25, 0.358], ["Co", "2a", 0.75, 0.25, 0], ["As", "2c", 0.25, 0.25, 0.8557], ["O", "2b", 0.75, 0.25, 0.5]], "relaxed_in": "r²SCAN", "starting_structure": "a calculated one from the Materials Project"}, "ground_state": {"method": "r²SCAN", "program": "our DFT code", "energy_above_hull_meV_per_atom": 0, "magnetic_order_without_4f_moments": "ferromagnetic", "kind_of_order_is_decided_in_this_method": false}, "notes_on_the_results": {"notes": ["The remaining notes are on the crystal's structure and ground state.", "The magnetic order is undecided, since the lowest states are too close to rank with confidence."]}, "run_times": {"this_property": ["Our DFT code, r²SCAN single point with Bader charges (8 atoms, 784 k-points, spin-polarised): 65 s on 4 vCPUs (AMD EPYC)."]}}